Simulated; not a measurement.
{"formula": "Pd2Pt3Cu2", "space_group": "C2/m", "property": "Bader charges", "method": {"name": "r²SCAN, with Bader's analysis of the density", "program": "our DFT code", "known_error": "In our tests on over 100 crystals, our DFT code's and VASP's mean charges of an element differed by 0.01 e in the median, and by about 0.3 e at most, in perchlorates, where our DFT code's match a calculation with all the electrons."}, "notes": ["A Bader charge is not an oxidation state: in a salt it's usually smaller, and in an alloy it also counts how the atoms share the space.", "Our own script averages the atoms' charges, and gives any maximum of the density on a bond between two like atoms of a non-metal or metalloid to those atoms.", "Electrons between the atoms, as in an electride, count as an atom's unless the density has a maximum there.", "The values leave out spin–orbit coupling."], "values": {"mean_charges_e": {"Pd": -0.06, "Pt": -0.19, "Cu": 0.34}, "mean_basin_volumes_Å3": {"Pd": 14.9, "Pt": 16.1, "Cu": 10.7}}, "structure": {"cell": {"a": 11.679, "b": 2.731, "c": 6.679, "beta": 111.27}, "sites": [["Pd", "4i", 0.1339, 0, 0.4325], ["Pt", "2a", 0, 0, 0], ["Pt", "4i", 0.2843, 0, 0.8533], ["Cu", "4i", 0.4267, 0, 0.2824]], "relaxed_in": "r²SCAN", "starting_structure": "a calculated one from the Alexandria database"}, "ground_state": {"method": "r²SCAN", "program": "our DFT code", "energy_above_hull_meV_per_atom": 20, "magnetic_order": "none"}, "run_times": {"this_property": ["Our DFT code, r²SCAN single point with Bader charges (7 atoms, 864 k-points): 39 s on 4 vCPUs (AMD EPYC)."]}}